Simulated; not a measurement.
{"formula": "Tb2MgPd2", "space_group": "P4/mbm", "property": "orbital make-up of the electronic states", "method": {"name": "r²SCAN, with Löwdin's projections of the states", "program": "our DFT code", "known_error": "In our tests on 61 crystals, our DFT code and VASP agreed within 0.05 eV on a centre and 1 point on a share nine times in ten, but another choice of orbitals often changes a share by 10 to 60% of itself, and typically moves a centre by 0.1 eV, or by 0.3 for an early metal's d and 0.7 for a metal's p."}, "notes": ["Our DFT code projects the states on free atoms' orbitals, made orthogonal by Löwdin's method, and our own script averages over energy, so counts and shares are approximate.", "A shell's centre is the mean energy of the middle 80% of its filled states, over all its element's atoms, and its marks are the means around their 10% and 90% points. Its count includes its share of the bonds, so a formally empty shell has one too.", "Energies are from the Fermi level, and states are counted down to −12 eV, or −17 for Tb 5d. A shell may have gaps between its marks, so its centre is a mean and needn't be a level. Weight in a distant band can pull a mark far out, and the centre too.", "Densities of states are of both spins, and are converged to about 5%, except beside narrow peaks and in dips. Those at the Fermi level are averaged over about 0.1 eV, so beside a steep edge they take in its tail.", "The rest of the states lies in shells that aren't named, such as most elements' outer s, or in no orbital, as between the atoms. Most metals' empty p shells aren't projected on, so their neighbours' counts and shares take in part of that weight.", "The d shell of Tb is wide enough to take in part of the neighbours' states, so its weight in the filled states and at the Fermi level can be too high.", "The remaining notes are on the crystal's structure and ground state.", "Tb is calculated as trivalent, with its 4f electrons held in the core, so their moment and levels are left out. Its PAW file is pslibrary's, regenerated with an added f projector that was set by agreement with VASP."], "values": {"filled_shells": {"Tb 5d": {"electrons_per_atom": 2.2, "centre_eV": -2.29, "lower_mark_eV": -4.3, "upper_mark_eV": -0.3}, "Pd 4d": {"electrons_per_atom": 9.3, "centre_eV": -3.52, "lower_mark_eV": -4.3, "upper_mark_eV": -2.6}}, "states_at_the_fermi_level_per_eV_per_atom": 0.7, "mean_states_per_eV_per_atom_in_ranges_from_the_fermi_level": {"−1.5 to 0 eV": 0.47, "−0.3 to 0 eV": 0.55, "0 to 0.3 eV": 0.79, "0 to 1.5 eV": 0.67}, "shares_at_the_fermi_level_percent": {"Tb 5d": 66, "Pd 4d": 7, "the rest": 27}, "states_at_the_fermi_level_per_eV_per_atom_of_its_element": {"Tb 5d": 1.16, "Pd 4d": 0.12}}, "structure": {"cell": {"a": 7.661, "c": 3.783}, "sites": [["Tb", "4g", 0.1693, 0.6693, 0], ["Mg", "2b", 0, 0, 0.5], ["Pd", "4h", 0.3685, 0.8685, 0.5]], "relaxed_in": "r²SCAN", "starting_structure": "a measured one from the Crystallography Open Database"}, "ground_state": {"method": "r²SCAN", "program": "our DFT code", "energy_above_hull_meV_per_atom": 0, "magnetic_order_without_4f_moments": "none"}, "notes_on_the_results": {"notes": ["Within 1.5 eV of the Fermi level the density of states, per eV and atom and averaged over about 0.1 eV, is highest (0.93) at +0.75 eV. It stays above half of that from −0.28 to +1.38 eV. Within 1.5 eV of the Fermi level it is lowest (0.37) at −0.65 eV."]}, "run_times": {"this_property": ["Our DFT code, r²SCAN single point with density of states (10 atoms, 225 k-points, 1,377-point k-mesh for the density of states): 22 s on 16 vCPUs (AMD EPYC)."]}}